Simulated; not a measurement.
{"conductor": "TiSi (FeB type)", "space_group": "Pnma (62)", "shape": "a free-standing wire along [001]", "atoms_in_the_bare_cut's_repeat": "Ti3Si3", "nominal_diameter_nm_at_r²SCAN's_lattice": 0.48, "series": ["The wires of TiSi (FeB type) along [001]"], "about": "The ballistic conductance counts the channels that are open along the current, with the atoms at rest. It's the most that this perfect periodic structure could pass, with ideal contacts, and isn't a resistivity: a real line conducts far less once it's longer than a mean free path, and roughness can scatter its surface's states most.", "method": "Plane-wave PAW DFT in VASP, in r²SCAN, PBEsol and RPBE, at 450 eV, with the datasets Si and Ti_pv, about 11 Å of vacuum and no dipole correction. The structure is r²SCAN's, and in PBEsol and RPBE it's scaled evenly to that method's own bulk volume, without being relaxed again. The self-consistent run, which gives the work function, has a Gaussian smearing of 0.06 eV, and k-points that span 60 Å or more. In its fixed potential we took the bands and their slopes at 57 k-points in r²SCAN, on a mesh that is 5 times as fine near the Fermi level. Our own script then continued each level linearly across its cell of that mesh, found the chemical potential at 300 K, and averaged the number of open channels over the electrons' energies. The bulk's values are calculated likewise, along the same direction. The nominal diameter and cross-section are those of a cylinder that holds the conductor's atoms at the bulk's mean volume for an atom. The excess energy is at 0 K, over as much of the bulk crystal as its atoms make. 1 fΩ m² is 10⁻¹⁵ Ω m², and one quantum is 77.5 µS.", "structure_found_by": "Of the round cuts of about this diameter through the crystal, we took the one that breaks the fewest bonds for its girth and keeps near the formula, by a count of bonds and not by DFT. It keeps r²SCAN's bulk lattice along its axis, in the shortest repeat. PBEsol relaxed all its atoms, both as cut and from a shaken start with no symmetry. The shaken one ended no lower, to within 4 meV, so r²SCAN then relaxed the other. Longer repeats and other packings weren't searched, so it needn't be the lowest form, and a real wire might reconstruct or break up. r²SCAN's relaxation has 0.1 eV of smearing, and k-points that span 80 Å or more. With those it also tried a start with parallel moments and one with mixed signs. The cell is 0.078 eV lower with moments, so it was relaxed again with them. r²SCAN's final run at that structure had a largest moment of 0.86 μB and a conductance along [001] of 0.439 per fΩ m². Another start ended in a different state, 27.9 meV higher, with a largest moment of 1.00 μB. We then relaxed the wire once more from that start, with k-points that span 150 Å and the final run's smearing, and with each stage taking the last one's density. On those k-points it ended 21 meV below the earlier structure, which wasn't relaxed again, and on the final run's it lay 19 meV below the first state. The results are all at this last structure, where the other methods start from its moments, and take a start from larger ones only if it ends over 3 meV lower. Another magnetic order may be lower still.", "tests": "Our sums gave free electrons' exact conductance within 1% in one, two and three dimensions, but they can miscount at a node or a small gap, usually upwards, unless the mesh there is very fine. Several metals' bulk conductances are within about 1% of those that a second code, our DFT code, gave by another method, and CoSi's and CuAl2's within 3%. A finer mesh moved most tested bulks' by at most about 1%. In six wires, of Cu, Ru, Mo, NiAl, CoSi and NbAs, a cutoff of 600 eV, 5 Å more vacuum or denser k-points in the self-consistent run moved r²SCAN's conductance by at most 1.3%, its excess energy by 0.2% and its work function by 0.09 eV (2%). Two other settings matter more. ", "lab_check": "The conductance hasn't been checked against measurements. The work functions missed our check, on 24 clean faces of ten elements, in films of 1.5 nm or more, against Derry, Kern and Worth's recommended values (as arXiv:1902.07811 quotes them). On average r²SCAN's were 0.28 eV (5.9%) off, PBEsol's 0.20 eV (4.2%) and RPBE's 0.41 eV (8.7%), mostly too low, where our mark was 5%. Their changes between faces were 38 to 43% off, against a mark of 35%, though about 89% had the right sign.", "doubts": ["Some of these results are doubtful; see the notes after them."], "results": {"r²SCAN": {"ballistic_conductance_along": {"[001]": {"in_quanta_of_2e2_over_h": 1.01, "per_area_of_the_cross_section_per_fOhm_m2": 0.441, "the_bulk's_per_fOhm_m2": 0.232, "over_the_bulk's": 1.9, "quanta_with_the_chemical_potential_shifted_by_eV": {"-0.2": 1.12, "-0.1": 1.0, "+0.1": 1.33, "+0.2": 2.19}, "percent_in_the_up_spin": 50, "conductivity_over_the_bulk's_if_all_states_had_one_lifetime": 2.36}}, "density_of_states_at_the_chemical_potential_per_eV_and_atom_of_the_conductor": 0.256, "the_bulk's_density_of_states": 0.239, "work_function_eV": 3.65, "excess_energy_eV_per_atom": 1.577, "excess_energy_per_nominal_surface_J_m2": 2.03, "moments_in_the_atoms'_spheres_muB": {"least": -0.05, "most": 0.98, "sum": 2.78}}, "PBEsol": {"lengths_scaled_by": 0.9945, "ballistic_conductance_along": {"[001]": {"in_quanta_of_2e2_over_h": 1.38, "per_area_of_the_cross_section_per_fOhm_m2": 0.611, "the_bulk's_per_fOhm_m2": 0.245, "over_the_bulk's": 2.49, "quanta_with_the_chemical_potential_shifted_by_eV": {"-0.2": 2.16, "-0.1": 2.16, "+0.1": 1.94, "+0.2": 1.85}, "conductivity_over_the_bulk's_if_all_states_had_one_lifetime": 1.73}}, "gap_eV": 0.03, "density_of_states_at_the_chemical_potential_per_eV_and_atom_of_the_conductor": 0.727, "the_bulk's_density_of_states": 0.261, "work_function_eV": 3.88, "excess_energy_eV_per_atom": 1.709, "excess_energy_per_nominal_surface_J_m2": 2.23, "moments_in_the_atoms'_spheres_muB": "none"}, "RPBE": {"lengths_scaled_by": 1.0103, "ballistic_conductance_along": {"[001]": {"in_quanta_of_2e2_over_h": 1.11, "per_area_of_the_cross_section_per_fOhm_m2": 0.474, "the_bulk's_per_fOhm_m2": 0.235, "over_the_bulk's": 2.02, "quanta_with_the_chemical_potential_shifted_by_eV": {"-0.2": 1.62, "-0.1": 1.29, "+0.1": 1.88, "+0.2": 1.33}, "percent_in_the_up_spin": 51, "conductivity_over_the_bulk's_if_all_states_had_one_lifetime": 2.39}}, "density_of_states_at_the_chemical_potential_per_eV_and_atom_of_the_conductor": 0.463, "the_bulk's_density_of_states": 0.273, "work_function_eV": 3.7, "excess_energy_eV_per_atom": 1.397, "excess_energy_per_nominal_surface_J_m2": 1.77, "moments_in_the_atoms'_spheres_muB": {"least": -0.02, "most": 0.56, "sum": 1.02}, "another_state_of_the_spins": {"from": "larger starting moments", "moments_muB": {"least": -0.03, "most": 0.64, "sum": 1.71}}}}, "agreement_on_the_conductance_per_area": {"[001]": {"range_across_methods_as_percent_of_their_mean": 34, "it_is": "above the bulk's in every method"}}, "inside_the_wire": {"about": "In r²SCAN. The shares of the conductance along [001] weigh each state by its projections on the atoms' spheres, which favour d orbitals.", "a_bond_joins_atoms_of_the_ideal_cut_within_A": 3.08, "percent_of_the_bulk's_bonds_lost": 50, "mean_change_in_a_bond's_length_percent": -0.6, "widest_distance_across_between_nuclei_A": 3.1, "percent_of_atoms_that_lost_a_bond": 100, "percent_of_the_conductance_on_those": 100}, "structure_in_r²SCAN": {"repeat_A": [[4.9922, 0.0, 0.0]], "currents'_directions": {"[001]": [1.0, 0.0, 0.0]}, "atoms_A": [["Si", 1.978, 2.393, 6.048], ["Ti", 4.514, 2.554, 6.82], ["Si", 3.1, 4.543, 5.696], ["Ti", 1.688, 4.137, 7.941], ["Ti", 0.604, 4.555, 5.668], ["Si", 4.225, 4.918, 7.838]], "their_moments_muB": [-0.05, 0.97, -0.03, 0.96, 0.98, -0.05]}, "notes_on_the_results": {"doubts": ["In PBEsol the structure from r²SCAN's first relaxation is over 10 meV lower than this one, and has a conductance that differs by over a tenth. So any agreement between the methods rests on this structure.", "An atom moved by 1.1 Å from the ideal cut, so this has partly rebuilt itself, and may no longer have the named faces or the crystal's packing.", "It has moments in r²SCAN, unlike the bulk in these runs. r²SCAN tends to overestimate a metal's moments, so they may be too large or spurious.", "The methods differ by over half on the largest moment, which is part of their spread.", "In r²SCAN two starts ended in different states of the spins, and this is the lowest that we found.", "In PBEsol it has a gap, so only thermal carriers conduct, and their number is very unsure, as these functionals usually underestimate gaps. The work function is then counted from within that gap.", "In RPBE the conductance changes by over half within 0.1 eV of the chemical potential, so a small error in the levels would move it much.", "In RPBE two starts ended in different states of the spins. "]}, "run_times": ["r²SCAN relaxation of a bulk crystal, in VASP, 2 runs (8 atoms): 117 to 236 s each on 16 vCPUs (AMD EPYC).", "r²SCAN bands of a bulk crystal, in VASP (8 atoms): 3,842 s on 32 vCPUs (AMD EPYC).", "PBEsol relaxation of a bulk crystal, in VASP, 2 runs (8 atoms): 34 to 178 s each on 16 vCPUs (Intel Xeon).", "PBEsol bands of a bulk crystal, in VASP (8 atoms): 1,099 s on 32 vCPUs (AMD EPYC).", "RPBE relaxation of a bulk crystal, in VASP, 2 runs (8 atoms): 49 to 155 s each on 16 vCPUs (AMD EPYC, Intel Xeon).", "RPBE bands of a bulk crystal, in VASP (8 atoms): 1,544 s on 32 vCPUs (AMD EPYC).", "PBEsol relaxation of a wire, in VASP, 2 runs (6 atoms): 159 to 219 s each on 16 vCPUs (Intel Xeon).", "r²SCAN relaxation of a wire, in VASP, 2 runs (6 atoms): 208 to 805 s each on 16 vCPUs (AMD EPYC).", "r²SCAN single point of a wire, in VASP, 7 runs (6 atoms): 179 to 452 s each on 16 vCPUs (AMD EPYC, Intel Xeon).", "r²SCAN bands of a wire, in VASP (6 atoms): 673 s on 16 vCPUs (AMD EPYC).", "r²SCAN single point of a bulk crystal, in VASP (8 atoms): 369 s on 16 vCPUs (AMD EPYC).", "PBEsol bands of a wire, in VASP, 2 runs (6 atoms): 393 to 406 s each on 16 vCPUs (AMD EPYC).", "PBEsol single point of a wire, in VASP, 2 runs (6 atoms): 96 to 241 s each on 16 vCPUs (Intel Xeon).", "PBEsol single point of a bulk crystal, in VASP (8 atoms): 130 s on 16 vCPUs (Intel Xeon).", "RPBE bands of a wire, in VASP, 2 runs (6 atoms): 404 to 569 s each on 16 vCPUs (AMD EPYC, Intel Xeon).", "RPBE single point of a wire, in VASP, 2 runs (6 atoms): 117 to 207 s each on 16 vCPUs (AMD EPYC).", "RPBE single point of a bulk crystal, in VASP (8 atoms): 143 s on 16 vCPUs (AMD EPYC).", "r²SCAN relaxation and then bands of a wire, in VASP (6 atoms): 1,789 s on 16 vCPUs (Intel Xeon)."]}